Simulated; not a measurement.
{"formula": "CaBr2·2H2O", "space_group": "C2/m", "property": "refractive index and optical absorption", "method": {"name": "r²SCAN+rVV10 by independent particles, moved to HSE06's gap, without excitons, local fields, phonons or spin–orbit coupling", "program": "dft", "known_error": "In our tests on 54 crystals with direct gaps over 1.2 eV, it missed the refractive index measured below the gap by 3% on average, while Abbe numbers were about a quarter too high, and absorption near the edge was often only half the measured."}, "notes": ["Local fields would lower the index and the absorption most for light polarised perpendicular to its chains.", "The remaining notes are on the crystal's structure and ground state.", "The gap in r²SCAN+rVV10 is typically 20 to 30% too narrow, by our tests."], "caution": "Some of these results are doubtful; see the notes after them.", "structure": {"cell": {"a": 7.867, "b": 9.093, "c": 4.161, "beta": 97.57}, "sites": [["Ca", "2a", 0, 0, 0], ["O", "4g", 0, 0.2535, 0], ["H", "8j", 0.0718, 0.3181, 0.1469], ["Br", "4i", 0.2573, 0, 0.5556]], "relaxed_in": "r²SCAN+rVV10", "starting_structure": "a calculated one, made by putting other elements into a structure from the Materials Project or the Crystallography Open Database and relaxing it with the learned potential PET-OMat"}, "values": {"refractive_index_at_long_wavelengths": 1.64, "electronic_permittivity": 2.7, "refractive_index_at_589_nm": 1.67, "refractive_index_at_589_nm_by_polarisation": {"along b": 1.63, "at 41° from c": 1.64, "at 49° from a": 1.72}, "birefringence_at_long_wavelengths": 0.082, "birefringence_at_589_nm": 0.088, "abbe_number": 41, "onset_of_direct_absorption_at_1_per_μm_eV": 6.07, "onset_above_band_gap_eV": 0.13, "onset_of_direct_absorption_at_10_per_μm_eV": 6.6, "direct_absorption_at_589_nm_per_μm": 0, "efficiency_of_an_ideal_solar_cell_0.5_μm_thick_by_direct_absorption_percent": 0.0}, "ground_state": {"method": "r²SCAN+rVV10", "program": "dft", "energy_above_hull_meV_per_atom": 11, "magnetic_order": "none"}, "notes_on_the_results": {"notes": ["Every transition is moved up by 0.71 eV, which makes the least direct gap 5.94 eV, as in HSE06. That is also its band gap, to within 0.02 eV.", "The transition across r²SCAN+rVV10's least direct gap, at Γ, is allowed: its Kane energy 2|p|²/m is 2.17 eV, as a mean over polarisations.", "Some polarisation reaches 1 per μm at 5.96 eV, and at 6.31 eV all of them do, a spread of 0.35 eV. The first polarisation lies at 20° from a and the last at 26° from c, 88° apart.", "Up to 13 eV, the mean ε₂, smoothed by 0.1 eV, has peaks of 4.1 at 8.6 eV, 4.8 at 9.3 eV and 2.7 at 12.1 eV.", "Spin–orbit coupling, which is left out, narrows the band gap by 0.08 eV, and may move the onsets by as much.", "The onsets share the error of HSE06's gap. In our tests on crystals other than halides to which it gave 4 to 6 eV, HSE06 missed 14 measured band gaps by 0.4 eV on average, nearly always too narrow, and 28 edges of absorption by as much, either way."]}, "run_times": {"this_property": ["HSE06 single point with band energies (9 atoms, 36 k-points, bands at 5 k-points): 11 s on 16 vCPUs (AMD EPYC).", "r²SCAN+rVV10 single point with independent-particle optics (9 atoms, 120 k-points, 60-point k-mesh for the optics, 56 bands, k·p interpolation between the k-points): 13 s on 4 vCPUs (AMD EPYC).", "r²SCAN+rVV10 single point with independent-particle optics (9 atoms, 120 k-points, 1 k-point for the optics, 24 empty bands): 7 s on 4 vCPUs (AMD EPYC).", "Together these used 4.3 vCPU-minutes."]}}